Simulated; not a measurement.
{"formula": "TaNbMnRu", "space_group": "P4mm", "property": "optical response and colour of a metal", "method": {"name": "r²SCAN", "program": "dft", "known_error": "In our tests on 21 metals, its reflectance near 633 nm missed the measured one by 4 percentage points in the median, but by 19 to 28 in copper, TiN and AuAl₂, and in an earlier test by 38 in VN."}, "notes": ["The spectrum is that of independent particles, without local fields or spin–orbit coupling. The free electrons' damping isn't calculated, but taken as 0.1 eV. The transitions between bands are smeared by 0.1 eV, and their lifetimes, which would smooth peaks and dips, are left out.", "A reflectance is a flat surface's at normal incidence, and the colour is that of its mirror reflection in daylight. They and ε are means over polarisations. The film is free-standing and has that mean ε, and the sunlight is AM1.5G. The sphere is far smaller than the wavelength, and a value for a range is a mean over photon energy.", "The lowest plasmon is taken as the first energy at which ε₁ rises through zero with an ε₂ under 2, or under 5 if that zero is sharp. The strongest peak of energy loss can lie far higher. Over 8 eV ε₁ often grazes zero, so the plasmon can be many eV wide, and another zero could have counted. Its energy hasn't been tested against measurement."], "values": {"unscreened_plasma_energy_of_free_electrons_eV": 4.13, "least_unscreened_plasma_energy_over_polarisations_eV": 3.23, "polarisation_of_plasmon_and_onset": "across c", "lowest_plasmon_eV": 10.87, "interband_onset_eV": null, "reflectance_percent": {"450 nm": 59, "550 nm": 55, "633 nm": 54, "650 nm": 54}, "permittivity_at_633_nm": {"ε1": 13, "ε2": 27}, "interband_ε2": {"0.5 eV": 81, "0.75 eV": 61, "1 eV": 32, "1.25 eV": 22, "1.5 eV": 24, "2 eV": 27, "3 eV": 26, "5 eV": 17}, "colour_CIELAB": {"L*": 79, "a*": -1, "b*": -4, "C*": 4}, "sunlight_absorbed_by_an_opaque_piece_percent": 41, "daylight_through_a_10_nm_film_percent": 14, "width_of_hyperbolic_range_eV": 0.0, "absorption_of_a_small_sphere_in_water_um2_per_um3": {"400 to 700 nm": 7.6, "700 to 1350 nm": 4.4}, "mean_interband_ε2_from_800_to_2500_nm": 41}, "structure": {"cell": {"a": 3.086, "c": 6.272}, "sites": [["Ta", "1a", 0, 0, 0], ["Nb", "1a", 0, 0, 0.4744], ["Mn", "1b", 0.5, 0.5, 0.235], ["Ru", "1b", 0.5, 0.5, 0.7449]], "relaxed_in": "r²SCAN", "starting_structure": "a calculated one from the Alexandria database"}, "ground_state": {"method": "r²SCAN", "program": "dft", "energy_above_hull_meV_per_atom": 63, "magnetic_order": "none"}, "notes_on_the_results": {"notes": ["The free electrons' plasma energy is 4.13 eV (4.5 across c and 3.2 along c). The plasmon is given for light polarised across c, where the crystal conducts best. That polarisation's ε₁ first rises through zero at 1.19 eV, but with an ε₂ of 22 that is too damped to count as a plasmon. The lowest zero that is sharp, or has little loss, is the plasmon at 10.87 eV.", "Up to 8 eV, the mean ε₂ of the transitions between bands has a local peak of 35 at 2.5 eV. For light polarised across c, the ε₂ of the transitions between bands is already over 1 at 0.3 eV, the lowest energy that is looked at, so no onset is given. A clear window, in which it stays under 1 just above the plasmon, is looked for only where the plasmon lies under 5 eV.", "At 633 nm, depending on the polarisation, it reflects 52% across c and 56% along c, a contrast of 4 points.", "The absorption of a small sphere of it in water has no strong, clear peak between 0.5 and 5 eV, but rises to 31 μm² per μm³ by 5 eV. The sphere's plasmon needs ε₁ near −3.5 and a small ε₂.", "From 0.41 eV to 0.81 eV, ε₁ is negative for one polarisation and positive for another, and that is the widest of several such stretches. But to count as hyperbolic it has to be larger in size than ε₂ in both, and no such range is 0.05 eV wide. Within that stretch it comes nearest at 0.56 eV, where ε is −52 + 92i across c and 31 + 71i along c."]}, "run_times": {"this_property": ["r²SCAN single point with independent-particle optics (4 atoms, 968 k-points, 484-point k-mesh for the optics, 69 bands, k·p interpolation between the k-points): 55 s on 4 vCPUs (AMD EPYC)."]}}